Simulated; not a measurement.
{"series": "Core levels of fluorinated crystalline oxides", "what_changes": "the oxide", "about": "These values are gathered from the members' own records, and the series may have further members that aren't given here. A pair of members is compared in the methods that have both. The methods disagree on it if two put it in opposite orders, each by more than any stated margin, and it's otherwise too close to tell if one is within that margin. Signs are counted likewise. A percentage is null where the mean size is within the margin. Agreement between methods doesn't show that they're right.", "quantities": [{"quantity": "F 1s binding energy from the clean face's vacuum level, in eV", "methods_and_checks": ["Plane-wave PAW DFT in VASP 6.6.1, as the difference of total energies with and without a core hole, corrected on a surface for the hole's periodic images. Each functional takes the same structure, which r²SCAN+rVV10 in our DFT code relaxed, mostly from a learned potential's proposal. Each element's binding energies are tied to one measured line, so the functionals' agreement on their size shows little, and it's their changes between members that test them. The runs have a frozen core, and on our test molecules r²SCAN's 2p shifts of Al, Si, P and S were on average 6 to 7% larger than all-electron PySCF's, by up to 0.6 eV, and some metals' were off by as large a share or more. A small shift whose initial- and final-state parts nearly cancel can be off by a larger one. A member with unlike atoms of an element gives the sort that its note names. Unless the quantity names an element, that atom can be of another element from one member to the next, as the one that binds comes first. Outside metals each face has its own zero, its vacuum level, so a change of binding energy between faces includes that of their potentials, and spectra wouldn't show it as it stands. Members can differ in their site and coverage, and their own records have the known errors."], "members": [{"member": "fluorinated MgO(111), with 13.1 bridging F per nm²", "note": "1s of F bonded to 3 Mg; its sort is unchecked against measurements", "r²SCAN": 692.2, "HSE06": 692.09, "PBEsol": 692.08}, {"member": "fluorinated α-Al₂O₃(0001), with 15.3 bridging F per nm²", "note": "1s of F bonded to 2 Al; its sort is unchecked against measurements", "r²SCAN": 693.02, "HSE06": 692.93, "PBEsol": 692.89}, {"member": "α-cristobalite SiO₂(101) with 4.9 F per nm²", "note": "1s of F bonded to Si; only the highest 4 of the 8 such atoms; its sort is unchecked against measurements", "r²SCAN": 693.33, "HSE06": 693.31, "PBEsol": 693.26}, {"member": "fluorinated anatase TiO₂(101), with 5.2 terminal F and 5.2 bridging F per nm²", "note": "1s of F bonded to Ti; its sort is unchecked against measurements", "r²SCAN": 691.17, "HSE06": 691.27, "PBEsol": 691.04}, {"member": "fluorinated wurtzite ZnO(10-10), with 11.9 F per nm²", "note": "1s of F bonded to 2 Zn; only the highest 4 of the 8 such atoms; its sort is unchecked against measurements", "r²SCAN": 690.7, "HSE06": 690.69, "PBEsol": 690.63}, {"member": "fluorinated β-Ga₂O₃(010), with 2.9 terminal F and 8.7 bridging F per nm²", "note": "1s of F bonded to Ga; its sort is unchecked against measurements", "r²SCAN": 690.63, "HSE06": 690.61, "PBEsol": 690.63}, {"member": "fluorinated rutile GeO₂(110), with 5.6 terminal F and 5.6 bridging F per nm²", "note": "1s of F bonded to Ge; its sort is unchecked against measurements", "r²SCAN": 691.56, "HSE06": 691.58, "PBEsol": 691.44}, {"member": "fluorinated bixbyite Y₂O₃(111), with 3.1 bridging F per nm²", "note": "1s of F bonded to 2 Y; its sort is unchecked against measurements", "r²SCAN": 689.05, "HSE06": 688.96, "PBEsol": 689.06}, {"member": "fluorinated monoclinic ZrO₂(-111), with 18.0 F per nm²", "note": "1s of F bonded to Zr; its sort is unchecked against measurements", "r²SCAN": 690.87, "HSE06": 690.88, "PBEsol": 690.83}, {"member": "fluorinated bixbyite In₂O₃(111), with 3.4 bridging F per nm²", "note": "1s of F bonded to 2 In; the mean of 3 at 689.28 and 3 at 690.41 in r²SCAN; its sort is unchecked against measurements", "r²SCAN": 689.85, "HSE06": 689.76, "PBEsol": 689.78}, {"member": "fluorinated rutile SnO₂(110), with 4.7 terminal F and 4.7 bridging F per nm²", "note": "1s of F bonded to Sn; its sort is unchecked against measurements", "r²SCAN": 691.03, "HSE06": 691.03, "PBEsol": 690.89}, {"member": "fluorinated hexagonal La₂O₃(0001), with 15.0 F per nm²", "note": "1s of F bonded to 2 La; its own record has a doubt; its sort is unchecked against measurements. Its energy was slow to settle, as La₂O₃'s is without a hole too.", "r²SCAN": 689.51, "HSE06": 689.48, "PBEsol": 689.51}, {"member": "fluorinated monoclinic HfO₂(-111), with 18.3 F per nm²", "note": "1s of F bonded to Hf; its sort is unchecked against measurements", "r²SCAN": 690.96, "HSE06": 690.95, "PBEsol": 690.91}], "agreement": {"margin": 0.1, "all methods": {"on_each_member's_sign": {"agree": 13, "disagree": 0}, "on_each_pair's_order": {"agree": 74, "disagree": 0, "too_close_to_tell": 4}}, "HSE06 against r²SCAN": {"on_each_member's_sign": {"agree": 13, "disagree": 0}, "on_each_pair's_order": {"agree": 75, "disagree": 0, "too_close_to_tell": 3}, "mean_difference": -0.0262, "mean_absolute_difference_as_percent_of_the_mean_size": 0.0, "mean_absolute_difference_in_changes_between_members_as_percent_of_their_mean_size": 4.5}, "PBEsol against r²SCAN": {"on_each_member's_sign": {"agree": 13, "disagree": 0}, "on_each_pair's_order": {"agree": 74, "disagree": 0, "too_close_to_tell": 4}, "mean_difference": -0.0715, "mean_absolute_difference_as_percent_of_the_mean_size": 0.0, "mean_absolute_difference_in_changes_between_members_as_percent_of_their_mean_size": 4.3}}}, {"quantity": "shift from the substrate's own line, of a top atom of the substrate's cation, metal or semiconductor, in eV", "methods_and_checks": ["Plane-wave PAW DFT in VASP 6.6.1, as the difference of total energies with and without a core hole, corrected on a surface for the hole's periodic images. Each functional takes the same structure, which r²SCAN+rVV10 in our DFT code relaxed, mostly from a learned potential's proposal. Each element's binding energies are tied to one measured line, so the functionals' agreement on their size shows little, and it's their changes between members that test them. The runs have a frozen core, and on our test molecules r²SCAN's 2p shifts of Al, Si, P and S were on average 6 to 7% larger than all-electron PySCF's, by up to 0.6 eV, and some metals' were off by as large a share or more. A small shift whose initial- and final-state parts nearly cancel can be off by a larger one. A member with unlike atoms of an element gives the sort that its note names. Unless the quantity names an element, that atom can be of another element from one member to the next, as the one that binds comes first. Outside metals each face has its own zero, its vacuum level, so a change of binding energy between faces includes that of their potentials, and spectra wouldn't show it as it stands. Members can differ in their site and coverage, and their own records have the known errors."], "members": [{"member": "fluorinated MgO(111), with 13.1 bridging F per nm²", "note": "2p3/2 of Mg bonded to 3 F and 3 O; its sort is unchecked against measurements", "r²SCAN": 0.75, "HSE06": 0.76, "PBEsol": 0.74}, {"member": "fluorinated α-Al₂O₃(0001), with 15.3 bridging F per nm²", "note": "2p3/2 of Al bonded to 3 F and 3 O; its sort is unchecked against measurements", "r²SCAN": 0.4, "HSE06": 0.39, "PBEsol": 0.39}, {"member": "α-cristobalite SiO₂(101) with 4.9 F per nm²", "note": "2p3/2 of Si bonded to F and 3 O; only the highest 4 of the 8 such atoms; its sort is unchecked against measurements", "r²SCAN": 0.24, "HSE06": 0.24, "PBEsol": 0.23}, {"member": "fluorinated anatase TiO₂(101), with 5.2 terminal F and 5.2 bridging F per nm²", "note": "2p3/2 of Ti bonded to 2 F and 4 O; its own record has a doubt; its sort is unchecked against measurements. Its energy was slow to settle, probably as electrons drifted into a level that the hole pulls down, so every functional's value may include some or all of that transfer.", "r²SCAN": 0.56, "HSE06": 0.57, "PBEsol": 0.55}, {"member": "fluorinated wurtzite ZnO(10-10), with 11.9 F per nm²", "note": "2p3/2 of Zn bonded to 2 O and 2 F; its sort is unchecked against measurements", "r²SCAN": 0.27, "HSE06": 0.27, "PBEsol": 0.26}, {"member": "fluorinated β-Ga₂O₃(010), with 2.9 terminal F and 8.7 bridging F per nm²", "note": "2p3/2 of Ga bonded to 2 O and 3 F; its sort is unchecked against measurements", "r²SCAN": 1.01, "HSE06": 1.05, "PBEsol": 0.94}, {"member": "fluorinated rutile GeO₂(110), with 5.6 terminal F and 5.6 bridging F per nm²", "note": "3d5/2 of Ge bonded to F and 5 O; its sort is unchecked against measurements", "r²SCAN": -0.12, "HSE06": -0.12, "PBEsol": -0.11}, {"member": "fluorinated bixbyite Y₂O₃(111), with 3.1 bridging F per nm²", "note": "3d5/2 of Y bonded to 4 O and 2 F; its sort is unchecked against measurements", "r²SCAN": 0.75, "HSE06": 0.78, "PBEsol": 0.72}, {"member": "fluorinated monoclinic ZrO₂(-111), with 18.0 F per nm²", "note": "3d5/2 of Zr bonded to 5 F and 3 O; its sort is unchecked against measurements", "r²SCAN": 0.88, "HSE06": 0.9, "PBEsol": 0.85}, {"member": "fluorinated bixbyite In₂O₃(111), with 3.4 bridging F per nm²", "note": "3d5/2 of In bonded to 4 O and 2 F; its sort is unchecked against measurements", "r²SCAN": 0.55, "HSE06": 0.57, "PBEsol": 0.51}, {"member": "fluorinated rutile SnO₂(110), with 4.7 terminal F and 4.7 bridging F per nm²", "note": "3d5/2 of Sn bonded to F and 5 O; its sort is unchecked against measurements", "r²SCAN": -0.1, "HSE06": -0.1, "PBEsol": -0.09}, {"member": "fluorinated monoclinic HfO₂(-111), with 18.3 F per nm²", "note": "4f7/2 of Hf bonded to 5 F and 3 O; its sort is unchecked against measurements", "r²SCAN": 0.79, "HSE06": 0.81, "PBEsol": 0.76}], "agreement": {"margin": 0.1, "all methods": {"on_each_member's_sign": {"agree": 11, "disagree": 0, "too_close_to_tell": 1}, "on_each_pair's_order": {"agree": 58, "disagree": 0, "too_close_to_tell": 8}}, "HSE06 against r²SCAN": {"on_each_member's_sign": {"agree": 11, "disagree": 0, "too_close_to_tell": 1}, "on_each_pair's_order": {"agree": 59, "disagree": 0, "too_close_to_tell": 7}, "mean_difference": 0.0117, "mean_absolute_difference_as_percent_of_the_mean_size": 2.5, "mean_absolute_difference_in_changes_between_members_as_percent_of_their_mean_size": 3.9}, "PBEsol against r²SCAN": {"on_each_member's_sign": {"agree": 11, "disagree": 0, "too_close_to_tell": 1}, "on_each_pair's_order": {"agree": 58, "disagree": 0, "too_close_to_tell": 8}, "mean_difference": -0.0192, "mean_absolute_difference_as_percent_of_the_mean_size": 4.2, "mean_absolute_difference_in_changes_between_members_as_percent_of_their_mean_size": 5.7}}}, {"quantity": "shift from the substrate's own line, of a top atom of the substrate's anion, in eV", "methods_and_checks": ["Plane-wave PAW DFT in VASP 6.6.1, as the difference of total energies with and without a core hole, corrected on a surface for the hole's periodic images. Each functional takes the same structure, which r²SCAN+rVV10 in our DFT code relaxed, mostly from a learned potential's proposal. Each element's binding energies are tied to one measured line, so the functionals' agreement on their size shows little, and it's their changes between members that test them. The runs have a frozen core, and on our test molecules r²SCAN's 2p shifts of Al, Si, P and S were on average 6 to 7% larger than all-electron PySCF's, by up to 0.6 eV, and some metals' were off by as large a share or more. A small shift whose initial- and final-state parts nearly cancel can be off by a larger one. A member with unlike atoms of an element gives the sort that its note names. Unless the quantity names an element, that atom can be of another element from one member to the next, as the one that binds comes first. Outside metals each face has its own zero, its vacuum level, so a change of binding energy between faces includes that of their potentials, and spectra wouldn't show it as it stands. Members can differ in their site and coverage, and their own records have the known errors."], "members": [{"member": "α-cristobalite SiO₂(101) with 4.9 F per nm²", "note": "1s of O bonded to 2 Si; only the highest 4 of the 20 such atoms; its sort is unchecked against measurements", "r²SCAN": 0.27, "HSE06": 0.27, "PBEsol": 0.28}, {"member": "fluorinated anatase TiO₂(101), with 5.2 terminal F and 5.2 bridging F per nm²", "note": "1s of O bonded to 3 Ti; only the highest 6 of the 18 such atoms; its sort is unchecked against measurements", "r²SCAN": 0.15, "HSE06": 0.14, "PBEsol": 0.17}, {"member": "fluorinated wurtzite ZnO(10-10), with 11.9 F per nm²", "note": "1s of O bonded to 3 Zn; its sort is unchecked against measurements", "r²SCAN": -0.64, "HSE06": -0.7, "PBEsol": -0.6}, {"member": "fluorinated β-Ga₂O₃(010), with 2.9 terminal F and 8.7 bridging F per nm²", "note": "1s of O bonded to 3 Ga; its sort is unchecked against measurements", "r²SCAN": -0.37, "HSE06": -0.39, "PBEsol": -0.33}, {"member": "fluorinated rutile GeO₂(110), with 5.6 terminal F and 5.6 bridging F per nm²", "note": "1s of O bonded to 3 Ge; only the highest 12 of the 24 such atoms; its sort is unchecked against measurements", "r²SCAN": 0.03, "HSE06": 0.03, "PBEsol": 0.03}, {"member": "fluorinated bixbyite Y₂O₃(111), with 3.1 bridging F per nm²", "note": "1s of O bonded to 3 Y; its sort is unchecked against measurements", "r²SCAN": -0.46, "HSE06": -0.47, "PBEsol": -0.47}, {"member": "fluorinated monoclinic ZrO₂(-111), with 18.0 F per nm²", "note": "1s of O bonded to 3 Zr; its sort is unchecked against measurements", "r²SCAN": 0.55, "HSE06": 0.54, "PBEsol": 0.51}, {"member": "fluorinated bixbyite In₂O₃(111), with 3.4 bridging F per nm²", "note": "1s of O bonded to 3 In; its sort is unchecked against measurements", "r²SCAN": -0.14, "HSE06": -0.14, "PBEsol": -0.13}, {"member": "fluorinated rutile SnO₂(110), with 4.7 terminal F and 4.7 bridging F per nm²", "note": "1s of O bonded to 3 Sn; only the highest 12 of the 18 such atoms; its sort is unchecked against measurements", "r²SCAN": 0.08, "HSE06": 0.07, "PBEsol": 0.08}, {"member": "fluorinated hexagonal La₂O₃(0001), with 15.0 F per nm²", "note": "1s of O bonded to 4 La; its own record has a doubt; its sort is unchecked against measurements. Its energy was slow to settle, as La₂O₃'s is without a hole too.", "r²SCAN": 0.19, "HSE06": 0.19, "PBEsol": 0.21}, {"member": "fluorinated monoclinic HfO₂(-111), with 18.3 F per nm²", "note": "1s of O bonded to 3 Hf; its sort is unchecked against measurements", "r²SCAN": 0.56, "HSE06": 0.57, "PBEsol": 0.53}], "agreement": {"margin": 0.1, "all methods": {"on_each_member's_sign": {"agree": 9, "disagree": 0, "too_close_to_tell": 2}, "on_each_pair's_order": {"agree": 49, "disagree": 0, "too_close_to_tell": 6}}, "HSE06 against r²SCAN": {"on_each_member's_sign": {"agree": 9, "disagree": 0, "too_close_to_tell": 2}, "on_each_pair's_order": {"agree": 49, "disagree": 0, "too_close_to_tell": 6}, "mean_difference": -0.01, "mean_absolute_difference_as_percent_of_the_mean_size": 3.8, "mean_absolute_difference_in_changes_between_members_as_percent_of_their_mean_size": 3.8}, "PBEsol against r²SCAN": {"on_each_member's_sign": {"agree": 9, "disagree": 0, "too_close_to_tell": 2}, "on_each_pair's_order": {"agree": 49, "disagree": 0, "too_close_to_tell": 6}, "mean_difference": 0.00545, "mean_absolute_difference_as_percent_of_the_mean_size": 6.4, "mean_absolute_difference_in_changes_between_members_as_percent_of_their_mean_size": 6.4}}}]}